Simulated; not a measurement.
{"formula": "Sr2Pt4Ga3Sn", "space_group": "P-4m2", "property": "plasma frequency and Fermi velocity", "method": {"name": "r²SCAN", "program": "The DFT code and BoltzTraP2 26.3.1", "known_error": "In our tests on 28 metals, its plasma frequencies missed the measured ones by 13% in the median and were mostly too high, most of all in the magnets Fe and FeSn, at 1.7 and 2.6 times the measured."}, "notes": ["BoltzTraP2 interpolated the bands from 105 irreducible k-points. The sums over the Fermi surface are at 300 K, without spin–orbit coupling. The plasma frequency is Drude's, unscreened. All electrons are taken to have one mean free path λ, which isn't calculated. Correlations that make electrons heavier are left out."], "structure": {"cell": {"a": 4.48, "c": 10.264}, "sites": [["Sr", "2g", 0, 0.5, 0.2389], ["Pt", "1a", 0, 0, 0], ["Pt", "1b", 0.5, 0.5, 0], ["Pt", "2g", 0, 0.5, 0.6376], ["Ga", "1c", 0.5, 0.5, 0.5], ["Ga", "2g", 0, 0.5, 0.882], ["Sn", "1d", 0, 0, 0.5]], "relaxed_in": "r²SCAN", "starting_structure": "a calculated one from the Alexandria database"}, "values": {"plasma_frequency_eV": 4.39, "rms_fermi_velocity_1e5_m_per_s": 5.76, "resistivity_times_mean_free_path_1e-16_ohm_m2": 15.7, "lowest_plasma_frequency_eV": 2.69, "highest_plasma_frequency_eV": 5.03, "resistivity_times_mean_free_path_along_best_axis_1e-16_ohm_m2": 12.1, "resistivity_times_mean_free_path_along_worst_axis_1e-16_ohm_m2": 38.1}, "ground_state": {"method": "r²SCAN", "program": "dft", "energy_above_hull_meV_per_atom": 11, "magnetic_order": "none"}, "notes_on_the_results": {"notes": ["The plasma frequency is 5.03 eV in the ab plane and 2.69 along c, with a root mean square of 4.39. On their own k-mesh, these sums have 0.46 states per eV and atom at the Fermi level.", "The resistivity times λ is 12.1 × 10⁻¹⁶ Ω m² in the ab plane and 38.1 along c, with a harmonic mean of 15.7."]}, "run_times": {"this_property": ["r²SCAN single point with band energies (10 atoms, 216 k-points, bands at 50 k-points): 26 s on 4 vCPUs (AMD EPYC).", "r²SCAN single point with band energies, 2 runs (10 atoms, 216 k-points): 16 s (bands at 105 k-points) and 23 s (bands at 320 k-points) on 16 vCPUs (AMD EPYC).", "BoltzTraP2, band interpolation and Boltzmann transport, 2 runs (10 atoms, 10 bands): 10 s (50 irreducible k-points) and 11 s (105 irreducible k-points) on 4 vCPUs (Intel Xeon).", "Together these used 14 vCPU-minutes."]}}